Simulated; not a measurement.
{"formula": "CaZn2As2", "space_group": "P-3m1", "property": "point defect", "of": {"defect": "interstitial Zn"}, "method": {"name": "r²SCAN supercell at one k-point, searched from several starting structures in PBEsol, corrected for its size, and set against HSE06's band edges", "program": "VASP 6.6.1, with our DFT code for the band edges and the permittivity, and pydefect 0.10.1 for the correction", "known_error": "This sort of defect wasn't checked systematically, but donors' levels deeper than 0.1 eV were 0.4 eV from measured ones on average, and anion vacancies' 0.6 eV; formation energies were 0.5 eV off for Schottky and Frenkel pairs, nearly all in halides, and a like calculation of neutral oxygen vacancies was 0.8 eV off."}, "notes": ["Charges from +2 to 0 were calculated, in a supercell of 50 atoms whose images lie 10.0 Å apart. There, at one mean-value k-point, away from Γ, VASP relaxed seven defect structures with PBEsol, and then, with r²SCAN, the best at each charge that the defect held. A relaxation stops, often at its first step in the second functional, once it is predicted to gain under 4 meV more in the first or 8 meV in the second, and that gain is counted. One that runs out of steps may have up to 50 meV left. The size correction (after Kumagai and Oba) uses a static permittivity of 18 to 21 by axis.", "Each charge's spin was chosen at a k-point that splits degenerate levels, and in PBEsol unless another came close there, so a higher one may be the true one. Only its likeliest places were calculated, so a lower one may have been missed. Only the nearest neighbours are listed, so longer bonds may be left out."], "caution": "Some of these results are doubtful; see the notes after them.", "values": {"host_band_gap_eV": 1.28, "stable_charges": [2, 1, 0], "further_charges_may_be_stable": true, "transition_levels": [{"charges": "+2/+1", "above_valence_band_eV": 0.2, "below_conduction_band_eV": 1.09}, {"charges": "+1/0", "above_valence_band_eV": 0.52, "below_conduction_band_eV": 0.77}], "formation_energy_with_fermi_level_at_valence_band_top_eV": {"+2": 1.56, "+1": 1.75, "0": 2.27}, "formation_energy_with_fermi_level_in_mid_gap_eV": 2.27, "growth_for_these_energies": {"favours_the_defect": "most", "chemical_potentials_from_elements_at_0_K_eV": {"Zn": 0.0}, "in_equilibrium_with": ["elemental Zn"]}, "opposite_growth": {"chemical_potentials_from_elements_at_0_K_eV": {"Zn": -0.69}, "in_equilibrium_with": ["solid CaAs₃ from the Materials Project", "solid CaAs from the Materials Project"], "adds_to_formation_energy_eV": 0.69}, "unpaired_electrons": {"+2": 0, "+1": 1, "0": 0}, "capture_of_a_carrier": {"charge_before": 1, "captures": "electron", "zero_phonon_line_eV": 0.77, "relaxation_energy_eV": 0.12, "mean_phonon_energy_meV": null, "huang_rhys_factor": null, "classical_barrier_to_nonradiative_capture_eV": null, "emission_peak_if_radiative_eV": 0.65, "emission_width_at_300_K_eV": 0.18}}, "structure": {"cell": {"a": 4.146, "c": 6.99}, "sites": [["Ca", "1a", 0, 0, 0], ["Zn", "2d", "1/3", "2/3", 0.3691], ["As", "2d", "1/3", "2/3", 0.7404]], "relaxed_in": "r²SCAN", "starting_structure": "a measured one from the Crystallography Open Database"}, "ground_state": {"method": "r²SCAN", "program": "our DFT code", "energy_above_hull_meV_per_atom": 0, "magnetic_order": "none"}, "notes_on_the_results": {"notes": ["Aligned by the mean electrostatic potential, HSE06's valence-band top lies 0.18 eV below r²SCAN's, and its conduction-band bottom 0.24 eV above r²SCAN's, whose gap is 0.87 eV with the supercell's settings. Unless it is said below, a deep level stays put while those edges move, so its depth changes by that edge's shift.", "At a charge of +2, it has 1 Zn at 2.37 Å, 4 As at 2.45 to 2.58 Å and 3 Ca at 2.83 Å. At a charge of +1, with one unpaired electron and 37% of the atoms' spin on one Zn, it has 6 Zn at 2.68 to 2.72 Å, 6 As at 2.88 to 2.94 Å and 2 Ca at 3.47 Å. At a charge of 0, it has 6 Zn at 2.65 to 2.70 Å, 6 As at 2.91 to 2.95 Å and 2 Ca at 3.41 Å.", "At a charge of +1 the defect can capture an electron from the conduction-band bottom, which frees 0.77 eV. The atoms then move, by 1.5 amu^½ Å in mass-weighted distance, and give 0.12 eV to phonons, so the emission peaks at 0.65 eV. Of that relaxation, 0.07 eV is the correction for the cell's size, mostly for the ions' polarisation beyond it. The motion and its forces are only those within the cell. They relax too little within the cell for the phonons' energy to be told from noise, but by a classical estimate the band is 0.18 eV wide at half its height at 300 K. As it came, that energy is 18 meV, for a Huang–Rhys factor of 6.5, which is only for information. The two states' parabolas cross 0.89 eV up, which is the classical barrier to capture without light. Any error in HSE06's gap passes into these energies. With so little relaxation the barrier can't be told from noise either. In our tests in GaN, this method's emission peaks were 0.15 to 0.9 eV too low.", "No run was made at a negative charge, since the search stops where PBEsol shows no level of the defect's own for more electrons, so such a state isn't ruled out. That near the valence-band top, and at so high a charge, (+2/+1) may not lie in the gap at all, given the error of the correction for the cell's size.", "The remaining notes are on the crystal's structure and ground state.", "At its size, the gap in r²SCAN is typically 20 to 40% too narrow, by our tests, and can be under half the real one."]}, "run_times": {"this_property": ["Our DFT code, r²SCAN single point (5 atoms, 144 k-points): 6 s on 4 vCPUs (AMD EPYC).", "Our DFT code, HSE06 single point with band energies (5 atoms, 196 k-points, bands at 1 k-point): 22 s on 16 vCPUs (AMD EPYC).", "Our DFT code, r²SCAN single point with band energies (5 atoms, 240 k-points, bands at 4 k-points): 5 s on 4 vCPUs (AMD EPYC).", "Our DFT code, r²SCAN DFPT Γ-point phonons, permittivity and Born charges with their ground state (5 atoms, 243 k-points, 1,125-point k-mesh for the density and further k-points of its own for the field's response): 39 s on 16 vCPUs (AMD EPYC).", "pydefect, finite-size charge corrections, 8 runs: 2 s each on 4 vCPUs (AMD EPYC), summing to 16 s.", "Its runs, timed or not, include those on the perfect crystal, and any on an element, but not those behind its hull of competing phases."]}}